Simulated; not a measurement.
{"formula": "Al4C3", "space_group": "R-3m", "property": "thermal expansion", "method": {"name": "the quasi-harmonic approximation to first order (Grüneisen's relation), by finite displacements in r²SCAN", "program": "The DFT code for the forces and stresses, with our own scripts for the phonons and their sums", "known_error": "In our test of r²SCAN on 31 insulators without moments, mostly simple and all bonded in three dimensions, the mean coefficient near 300 K was typically 9% from the measured one, and nine in ten were within 20%, while the seven whose axes were compared, all uniaxial, were typically 1 × 10⁻⁶/K off along an axis and 4 at worst, which a crystal that expands more may exceed."}, "notes": ["The phonons are frozen waves at 7 special wavevectors, in supercells of up to 28 atoms, with the crystal pulled and pushed by up to 0.8%.", "The modes and the stiffness are kept as at 0 K, so above 300 K a real crystal's coefficient usually rises further than these do.", "The full quasi-harmonic approximation, which lets the crystal soften as it swells and here, as a simplification, takes each frequency as a straight line in the strain, tends to overshoot in insulators.", "The listed modes are at the volume of 0 K, and their Grüneisen parameters are for pressure from all sides. A single mode's is less sure than a group's, above all at a low frequency.", "Left out are defects, melting and other changes of phase, and any anharmonicity beyond the modes' shift with strain.", "A mean coefficient is over the directions, and at one temperature unless a range is named. The bulk moduli are Reuss's bound. Those at 0 and 300 K are the static lattice's at those temperatures' volumes, so they have only the softening that comes from swelling. The modes are grouped by frequency, and their Grüneisen parameters are weighted by heat capacity. Those, the thermal pressures and any compliances are at the volume of 0 K with zero-point motion, and the mean coefficient is the thermal pressure over three times the modulus there.", "Wavevectors q are in the reciprocal axes of the conventional cell.", "The remaining notes are on the crystal's structure and ground state.", "The gap in r²SCAN is typically 20 to 30% too narrow, by our tests."], "structure": {"cell": {"a": 3.337, "c": 24.948}, "sites": [["Al", "6c", 0, 0, 0.1301], ["Al", "6c", 0, 0, 0.2935], ["C", "3a", 0, 0, 0], ["C", "6c", 0, 0, 0.2168]], "relaxed_in": "r²SCAN", "starting_structure": "a measured one from the Crystallography Open Database"}, "values": {"mean_linear_expansion_at_300_K_1e-6_per_K": 5.8, "expansion_by_axis_at_300_K_1e-6_per_K": {"a": 5.3, "b": 5.3, "c": 6.7}, "thermal_pressure_by_axis_at_300_K_MPa_per_K": {"a": 2.8, "b": 2.8, "c": 3.1}, "compliances_at_0_K_per_TPa": {"S11 + S12": 2.28, "S13": -0.32, "S33": 2.74}, "mean_linear_expansion_by_temperature_1e-6_per_K": {"100 K": 1.4, "200 K": 4.0, "300 K": 5.8, "400 K": 6.8, "500 K": 7.5, "700 K": 8.1, "1000 K": 8.5, "1300 K": 8.7}, "mean_linear_expansion_from_300_to_1000_K_1e-6_per_K": 7.7, "fully_quasi_harmonic_expansion_at_300_K_1e-6_per_K": 5.9, "mean_gruneisen_parameter_at_300_K": 1.22, "mean_frequency_by_third_of_the_modes_cm-1": {"lowest": 243, "middle": 437, "highest": 733}, "gruneisen_parameter_by_third_of_the_modes": {"lowest": 1.1, "middle": 1.2, "highest": 1.4}, "part_of_mean_expansion_by_third_of_the_modes_1e-6_per_K": {"lowest": 2.4, "middle": 2.1, "highest": 1.3}, "thermal_pressure_at_300_K_MPa_per_K": 2.9, "zero_point_swelling_percent_of_volume": 0.92, "volume_at_300_K_Å3_per_atom": 11.59, "density_at_300_K_g_per_cm3": 2.95, "static_bulk_modulus_GPa": 171, "bulk_modulus_at_0_K_GPa": 166, "bulk_modulus_at_300_K_GPa": 165, "heat_capacity_at_constant_pressure_at_300_K_J_per_K_mol_atoms": 16.6, "specific_heat_at_300_K_J_per_g_K": 0.808, "calculated_wavevectors": [{"at": "q = (0, 0, 3/2)", "percent_of_zone": 6.2, "modes_as_cm-1_and_gruneisen_parameter": [[109, 0.7], [109, 0.7], [125, 0.0], [125, 0.0], [213, 1.06], [221, 1.83], [278, 1.39], [278, 1.39], [283, 0.71], [283, 0.71], [383, 1.18], [417, 2.83], [417, 2.83], [530, 0.87], [609, 1.14], [721, 1.39], [721, 1.39], [731, 1.33], [731, 1.33], [864, 1.15], [875, 1.12]]}, {"at": "q = (0, 1/4, 5/4)", "percent_of_zone": 25.0, "modes_as_cm-1_and_gruneisen_parameter": [[151, 1.3], [162, 1.0], [211, 0.32], [214, 1.2], [271, 1.96], [277, 1.38], [328, 0.91], [333, 0.59], [344, 1.12], [381, 1.04], [390, 0.98], [440, 2.47], [484, 1.0], [518, 1.27], [579, 1.76], [717, 1.32], [722, 1.43], [728, 1.41], [772, 1.24], [816, 1.19], [850, 1.14]]}, {"at": "q = (1/4, 0, 1)", "percent_of_zone": 12.5, "modes_as_cm-1_and_gruneisen_parameter": [[175, 0.03], [178, 0.65], [181, 1.45], [222, 1.27], [241, 2.04], [284, 1.3], [322, 1.04], [332, 0.57], [360, 1.11], [383, 1.01], [391, 1.03], [441, 2.47], [471, 1.08], [528, 1.19], [574, 1.81], [709, 1.34], [722, 1.42], [727, 1.41], [777, 1.23], [816, 1.19], [851, 1.13]]}, {"at": "q = (1/2, 0, 1/2)", "percent_of_zone": 6.2, "modes_as_cm-1_and_gruneisen_parameter": [[203, -0.18], [215, 1.71], [218, 1.36], [259, 1.67], [285, 0.87], [290, 1.12], [347, 1.58], [361, 0.89], [365, 0.45], [428, 0.95], [449, 2.36], [454, 1.31], [540, 0.92], [565, 1.1], [604, 1.61], [720, 1.45], [720, 1.3], [729, 1.49], [740, 1.25], [771, 1.2], [786, 1.23]]}, {"at": "q = (0, 1/2, 1)", "percent_of_zone": 12.5, "modes_as_cm-1_and_gruneisen_parameter": [[176, 1.08], [233, 0.89], [235, 1.15], [257, 0.46], [276, 1.3], [286, 1.64], [321, 1.29], [365, 0.48], [371, 1.44], [450, 2.35], [469, 0.9], [470, 1.17], [503, 1.0], [569, 1.0], [619, 1.5], [719, 1.3], [720, 1.45], [728, 1.3], [728, 1.49], [776, 1.2], [787, 1.23]]}, {"at": "q = (1/4, 1/4, 3/4)", "percent_of_zone": 25.0, "modes_as_cm-1_and_gruneisen_parameter": [[205, 1.42], [220, 1.81], [243, 1.47], [264, 1.18], [282, 1.2], [312, 0.71], [347, 1.34], [376, 1.09], [392, 1.06], [420, 0.69], [462, 1.26], [481, 1.02], [520, 1.49], [540, 1.34], [595, 1.62], [686, 1.33], [721, 1.35], [743, 1.37], [767, 1.3], [772, 1.28], [800, 1.2]]}, {"at": "q = (1/4, 1/4, 3/2)", "percent_of_zone": 12.5, "modes_as_cm-1_and_gruneisen_parameter": [[213, 1.48], [217, 1.81], [242, 1.32], [248, 1.15], [297, 1.5], [300, 0.59], [353, 1.01], [366, 1.37], [409, 1.08], [417, 0.68], [472, 1.22], [474, 1.02], [523, 1.1], [531, 1.7], [598, 1.6], [687, 1.32], [717, 1.36], [745, 1.37], [768, 1.33], [773, 1.26], [800, 1.2]]}]}, "measured": ["The measured heat capacity is 16.68 J/(K·mol of atoms), at 298 K, by adiabatic calorimetry (PMC6716006).", "Measured: bulk modulus 233 GPa.", "Measured: density 2.95 g/cm³ (hexagonal, 298 K).", "Measured: heat capacity 117 J/(mol K), or 16.7 J/(K·mol of atoms) (298 K).", "Measured: heat capacity 117 J/(mol K) (298 K).", "Measured: heat capacity 116.08 J/(mol K), or 16.583 J/(K·mol of atoms) (298.15 K).", "Measured: volume 11.42 Å³/atom (diffraction)."], "ground_state": {"method": "r²SCAN", "program": "dft", "energy_above_hull_meV_per_atom": 0, "magnetic_order": "none"}, "notes_on_the_results": {"notes": ["As a check, a set that samples the zone more coarsely (2 special wavevectors, in supercells of up to 28 atoms) gives a mean coefficient of 5.8 × 10⁻⁶/K and a mean Grüneisen parameter of 1.22, both at 300 K. Along an axis the two sets' coefficients differ by up to 0.2 × 10⁻⁶/K. Both sets were chosen by the learned potentials PET-OMAD and PET-MAD, which give 5.8 and 5.9 × 10⁻⁶/K for the mean coefficient at 300 K, on structures that the potentials relaxed and DFT didn't.", "In the coarser set of wavevectors, the Grüneisen parameters of the groups of modes differ by up to 0.02, and their mean frequencies by up to 2%.", "Modes with a negative Grüneisen parameter cancel under 1% of what the rest adds to the mean coefficient. In the coarser set that share is 0%.", "In DFT the crystal has no imaginary mode at the wavevectors that were calculated for these numbers, near the volume that zero-point motion gives it. It is stable throughout the zone in the learned potentials PET-OMAD, PET-MAD and PET-OMat, on structures that the potentials relaxed and DFT didn't.", "A separate calculation of its harmonic spectrum, by frozen waves, found no imaginary mode at its own wavevectors."]}, "run_times": {"this_property": ["The learned potential PET-OMAD, relaxation, and quasi-harmonic phonons in supercells (7-atom unit cell): 89 s on 4 vCPUs (AMD EPYC).", "The learned potential PET-MAD, relaxation, and quasi-harmonic phonons in supercells (7-atom unit cell): 2.0 min on 4 vCPUs (AMD EPYC).", "The learned potential PET-OMat, relaxation, and quasi-harmonic phonons in supercells (7-atom unit cell): 92 s on 4 vCPUs (AMD EPYC).", "r²SCAN single point, 16 runs (7 atoms, 338 k-points): 7 to 9 s each on 4 vCPUs (AMD EPYC), summing to 2.2 min.", "r²SCAN single point, 204 runs: from 4 s (14 atoms, 144 k-points) to 18 s (28 atoms, 84 k-points) on 16 vCPUs (AMD EPYC), summing to 32 min.", "Together these used 9.0 vCPU-hours."]}}